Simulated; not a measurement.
{"formula": "SrTaGe3", "space_group": "P6_3/mmc", "property": "orbital make-up of the electronic states", "method": {"name": "r²SCAN, with Löwdin's projections of the states", "program": "our DFT code", "known_error": "In our tests on 61 crystals, our DFT code and VASP agreed within 0.05 eV on a centre and 1 point on a share nine times in ten, but another choice of orbitals often changes a share by 10 to 60% of itself, and typically moves a centre by 0.1 eV, or by 0.3 for an early metal's d and 0.7 for a metal's p."}, "notes": ["Our DFT code projects the states on free atoms' orbitals, made orthogonal by Löwdin's method, and our own script averages over energy, so counts and shares are approximate.", "A shell's centre is the mean energy of the middle 80% of its filled states, over all its element's atoms, and its marks are the means around their 10% and 90% points. Its count includes its share of the bonds, so a formally empty shell has one too.", "Energies are from the Fermi level, and states are counted down to −17 eV. A shell may have gaps between its marks, so its centre is a mean and needn't be a level. Weight in a distant band can pull a mark far out, and the centre too.", "Densities of states are of both spins, and are converged to about 5%, except beside narrow peaks and in dips. Those at the Fermi level are averaged over about 0.1 eV, so beside a steep edge they take in its tail.", "The rest of the states lies in shells that aren't named, such as most elements' outer s, or in no orbital, as between the atoms. Most metals' empty p shells aren't projected on, so their neighbours' counts and shares take in part of that weight.", "The empty d shell of Sr is projected on for the shares, and not for the counts.", "The d shell of Sr is wide enough to take in part of the neighbours' states, so its weight at the Fermi level can be too high.", "These states are calculated without spin–orbit coupling, which would split Ta 5d."], "structure": {"cell": {"a": 6.381, "c": 5.974}, "sites": [["Sr", "2c", "1/3", "2/3", 0.25], ["Ta", "2a", 0, 0, 0], ["Ge", "6h", 0.801, 0.602, 0.25]], "relaxed_in": "r²SCAN", "starting_structure": "a calculated one from the Alexandria database"}, "values": {"filled_shells": {"Ta 5d": {"electrons_per_atom": 4.1, "centre_eV": -2.51, "lower_mark_eV": -6.5, "upper_mark_eV": -0.9}, "Ge 4s": {"electrons_per_atom": 1.4, "centre_eV": -8.79, "lower_mark_eV": -11.1, "upper_mark_eV": -5.3}, "Ge 4p": {"electrons_per_atom": 3.0, "centre_eV": -2.91, "lower_mark_eV": -7.1, "upper_mark_eV": -1.1}}, "states_at_the_fermi_level_per_eV_per_atom": 0.24, "mean_states_per_eV_per_atom_in_ranges_from_the_fermi_level": {"−1.5 to 0 eV": 0.5, "−0.3 to 0 eV": 0.21, "0 to 0.3 eV": 0.28, "0 to 1.5 eV": 0.34}, "shares_at_the_fermi_level_percent": {"Ta 5d": 43, "Ge 4p": 39, "Sr 4d": 8, "Ge 4s": 5, "the rest": 4}, "states_at_the_fermi_level_per_eV_per_atom_of_its_element": {"Sr 4d": 0.096, "Ta 5d": 0.52, "Ge 4s": 0.022, "Ge 4p": 0.16}}, "ground_state": {"method": "r²SCAN", "program": "our DFT code", "energy_above_hull_meV_per_atom": 46, "magnetic_order": "none"}, "notes_on_the_results": {"notes": ["Within 1.5 eV of the Fermi level the density of states, per eV and atom and averaged over about 0.1 eV, is highest (1.12) at −1.20 eV. It stays above half of that from −2.43 to −0.93 eV, which reaches beyond those 1.5 eV. Within 1.5 eV of the Fermi level it is lowest (0.18) at −0.70 eV."]}, "run_times": {"this_property": ["Our DFT code, r²SCAN single point with density of states, 2 runs (10 atoms, 294 k-points, 1,584-point k-mesh for the density of states): 15 to 17 s each on 16 vCPUs (AMD EPYC).", "Of these, the runs added for the analysis of the shells (methods run: r²SCAN) used 4.0 vCPU-minutes.", "Of these, the runs added for the analysis of the Fermi level (methods run: r²SCAN) used 4.5 vCPU-minutes.", "A calculation may also rest on runs that weren't added for it."]}}